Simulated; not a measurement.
{"material": "A free film of polar orthorhombic (Pca2₁) HfO2 with (100) faces, 8 layers of cations thick, with its lattice free, bare", "series": ["A free film of polar orthorhombic (Pca2₁) HfO2 with (100) faces, 8 layers of cations thick, bare. What changes is the strain.", "A free film of polar orthorhombic (Pca2₁) HfO2 with (100) faces, with its lattice free, bare. What changes is the thickness.", "A free film of HfO2 with faces that come from the fluorite cube's {100}, 8 layers of cations thick, with its lattice free, bare. What changes is the phase and its face.", "A free film of a compound in the phase polar orthorhombic (Pca2₁) with (100) faces, 8 layers of cations thick, with its lattice free, bare. What changes is the compound."], "method": "Plane-wave PAW DFT in VASP 6.6.1, with static nuclei and a 600 eV cutoff, on a neutral periodic film of Hf16O32 with 14 Å of vacuum and a dipole correction. It was cut from the crystal's r²SCAN+rVV10 structure (indexed on a cell of 5.225, 5.015 and 5.038 Å at 90.0°, 90.0° and 90.0°), with a face of 5.015 × 5.038 Å at 90.0°. Energies are on a 2×2 k-mesh that is shifted off Γ. Levels are on a 2×2 one with Γ, which can miss a band's edge, and so are HSE06's energies, as differences from r²SCAN+rVV10's. One-shot HSE06 is HSE06's energy and levels on r²SCAN+rVV10's orbitals, without self-consistency. There is no vibrational energy, substrate or electrode. It began as the film that was found at that lattice with the help of the learned potential PET-MAD, whose search is in its own record, and r²SCAN+rVV10 then relaxed its atoms and its face's cell, with steps from PET-MAD. Areas are those before that, and its bonds are compared with the crystal's with that strain undone. Every atom was free, with no symmetry. The other functionals' values are single points on that structure and on its crystal's. By our own marks, a film keeps its phase if at most a twentieth of its middle layers' bonds break, as few are new, and as vectors they lie within 0.35 Å of the crystal's on average. A bond that moves by over 1.2 Å counts as broken.", "known_errors": ["r²SCAN+rVV10's bare surface energies, as means over Wulff shapes, against 17 measured on oxides, nearly all by calorimetry on powders: 28% off on average (our mark is 25%), and 7 are too large in size; the changes between them are 79% off (mark 50%), and 37 of 49 go the right way. This missed our marks. The measurements disagree too: monoclinic ZrO2 has 3.45 J/m² by its heat of solution (Radha et al., 2009), and 1.93 by that of adsorbing water (Drazin and Castro, 2015).", "r²SCAN+rVV10's shifts of the outer atoms, against 18 from diffraction on TiO2, Al2O3, MgO and ZnO: 64% off on average (our mark is 40%), and 12 are too large in size; 16 of 18 have the right sign. This missed our marks.", "The crystals' ionisation energies in HSE06, one-shot or self-consistent, against 9 from photoemission on oxides and GaN: 7% off on average (our mark is 10%), and 3 are too large in size; the changes between them are 71% off (mark 50%), and 24 of 27 go the right way. This missed our marks.", "A search with twice the effort, from another seed, found a lower form, by over 0.02 J/m², in 0 of 40 bare films that keep their phase. The largest gain was 0.00 J/m², or 0% of their mean surface energy.", "The records give the forms so found, but a film with no such start may have missed as much.", "In PBEsol, Quantum ESPRESSO's energies for each area differ from VASP's by 1.1% on average, in 82 of our bare films.", "On average over the 348 of our bare HfO2 films that had both, one-shot HSE06 differs from self-consistent HSE06 by 0.3% in the energy for each area, +0.05 eV (+0.6%) in the ionisation energy and +0.13 eV (+2.5%) in the gap.", "Another code, our DFT code, with its own PAW files, puts the polar, antipolar and tetragonal crystals' r²SCAN+rVV10 energies over the monoclinic's within 2.1 meV per cation of VASP's, and within 3.5%."], "thickness_at_the_crystal's_density_nm": 2.09, "r²SCAN+rVV10_phase": "Of the 70 bonds that its middle has as cut, it has broken 0, and it has made 0 new. As vectors they lie 0.09 Å from the crystal's. The coordination there is 6.6. So it keeps its phase.", "energies": {"about": "The film's energy over that of its crystal, for the area of its two faces, so it's their mean.", "surface_energy_J_per_m2": {"r²SCAN+rVV10": 1.826, "r²SCAN": 1.542, "PBEsol": 1.468, "LDA": 1.733, "one-shot HSE06": 1.364, "HSE06": 1.358, "spread_as_percent_of_the_main_value": 26}, "the_compound's_usual_phase": "monoclinic (P2₁/c)", "the_film's_energy_over_that_phase's_crystal_meV_per_cation": {"r²SCAN+rVV10": 404.7, "r²SCAN": 365.6, "PBEsol": 349.4, "LDA": 390.2, "one-shot HSE06": 340.6, "HSE06": 340.0}, "its_own_crystal's_part_of_that_meV_per_cation": {"r²SCAN+rVV10": 44.8, "r²SCAN": 61.7, "PBEsol": 60.0, "LDA": 48.6, "one-shot HSE06": 71.9, "HSE06": 72.4}}, "r²SCAN+rVV10_stress": {"principal_strains_percent": [3.02, -2.94], "energy_gained_by_freeing_the_lattice_meV_per_cation": 33.0}, "r²SCAN+rVV10_polarisation": {"cations'_mean_shift_against_the_anions_along_x_y_and_the_normal_A": {"in_the_crystal": [0.0, -0.287, 0.0], "in_the_film's_middle": [-0.023, -0.263, 0.0]}, "about_that_shift": "The film's is the crystal's, plus the mean change in each middle cation's offset from the centre of the 8 anions that are its nearest in the unstrained crystal.", "that_shift_in_the_middle_along_the_crystal's_as_percent_of_it": 91}, "levels_eV": {"the_top's_vacuum_over_the_bottom's": {"r²SCAN+rVV10": 0.0, "r²SCAN": 0.0, "PBEsol": 0.0, "LDA": 0.0, "HSE06": 0.0}, "about_the_edges": "Against the vacuum beside each face. The film's own edges are its last filled and first empty levels, wherever in the film they lie. The crystal's edges are those of the bulk, placed by the mean potential at the middle layers' cations, so they leave out surface states and confinement.", "the_film's_own_edges": {"r²SCAN+rVV10": {"top": {"ionisation_energy": 8.05, "electron_affinity": 3.43}, "bottom": {"ionisation_energy": 8.05, "electron_affinity": 3.43}, "gap": 4.62}, "one-shot HSE06": {"top": {"ionisation_energy": 8.82, "electron_affinity": 2.94}, "bottom": {"ionisation_energy": 8.82, "electron_affinity": 2.94}, "gap": 5.88}, "HSE06": {"top": {"ionisation_energy": 8.79, "electron_affinity": 3.03}, "bottom": {"ionisation_energy": 8.79, "electron_affinity": 3.03}, "gap": 5.77}}, "the_crystal's_edges": {"r²SCAN+rVV10": {"top": {"ionisation_energy": 8.26, "electron_affinity": 3.27}, "bottom": {"ionisation_energy": 8.26, "electron_affinity": 3.27}, "gap": 4.99}, "one-shot HSE06": {"top": {"ionisation_energy": 9.01, "electron_affinity": 2.77}, "bottom": {"ionisation_energy": 9.01, "electron_affinity": 2.77}, "gap": 6.24}, "HSE06": {"top": {"ionisation_energy": 9.03, "electron_affinity": 2.88}, "bottom": {"ionisation_energy": 9.03, "electron_affinity": 2.88}, "gap": 6.15}}}, "r²SCAN+rVV10_structure": {"about": "Coordinations are Hoppe's effective ones, with their weighted bond lengths. An anion's charge is Bader's, with its hydrogens'. A face's anions are those down to 1.2 Å under its outer layer of cations.", "space_group_within_0.05_A": "Pc", "its_cut_leaves_two_like_faces": true, "the_crystal": {"coordination": 6.8, "bond_A": 2.131, "bader_charge_e": 2.66, "anions": ["4 O on 3 cations at 2.10 Å, -1.32 e", "4 O on 4 cations at 2.17 Å, -1.34 e"]}, "layers_of_cations_from_the_top": {"coordination": [4.9, 6.2, 6.5, 6.7, 6.7, 6.5, 6.2, 4.9], "bond_A": [2.045, 2.109, 2.12, 2.125, 2.125, 2.12, 2.109, 2.045], "bader_charge_e": [2.59, 2.65, 2.66, 2.66, 2.66, 2.66, 2.65, 2.59]}, "spacings_between_them_A": [2.579, 2.669, 2.592, 2.646, 2.592, 2.669, 2.579], "their_changes_from_the_crystal's_percent": [-1.3, 2.1, -0.8, 1.3, -0.8, 2.2, -1.3], "each_face's_anions_and_any_foreign_ones_inside": {"top": ["2 O on 2 cations at 1.99 Å, -1.25 e", "1 O on 3 cations at 2.08 Å, -1.32 e", "1 O on 4 cations at 2.20 Å, -1.35 e"], "bottom": ["2 O on 2 cations at 1.99 Å, -1.25 e", "1 O on 3 cations at 2.08 Å, -1.32 e", "1 O on 4 cations at 2.20 Å, -1.35 e"]}, "cell_A": [[5.018, 0.149, 0.0], [0.15, 5.039, 0.0], [0.0, 0.0, 34.4]], "fractional_positions": {"O": "0.4892 0.0055 0.7968; 0.0011 0.5275 0.7932; 0.9617 0.0568 0.7443; 0.4866 0.5066 0.7381; 0.4792 0.0070 0.7213; 0.9659 0.5680 0.7140; 0.0636 0.1024 0.6682; 0.5373 0.5088 0.6577; 0.5399 0.0096 0.6478; 0.0652 0.6089 0.6364; 0.9399 0.1011 0.5932; 0.4675 0.5073 0.5803; 0.4663 0.0077 0.5722; 0.9389 0.6037 0.5587; 0.0706 0.1156 0.5167; 0.5418 0.5068 0.5031; 0.5417 0.0068 0.4969; 0.0707 0.6156 0.4833; 0.9389 0.1035 0.4413; 0.4662 0.5075 0.4278; 0.4674 0.0072 0.4196; 0.9397 0.6009 0.4068; 0.0650 0.1086 0.3636; 0.5397 0.5093 0.3522; 0.5371 0.0085 0.3423; 0.0635 0.6020 0.3319; 0.9657 0.0675 0.2860; 0.4791 0.5065 0.2787; 0.4864 0.0060 0.2619; 0.9616 0.5562 0.2558; 0.0008 0.0267 0.2068; 0.4890 0.5047 0.2032", "Hf": "0.2513 0.2574 0.7677; 0.7398 0.7661 0.7650; 0.7379 0.2537 0.6955; 0.2609 0.7590 0.6873; 0.2638 0.2560 0.6184; 0.7337 0.7541 0.6092; 0.7329 0.2523 0.5432; 0.2652 0.7577 0.5338; 0.2651 0.2576 0.4662; 0.7329 0.7522 0.4568; 0.7337 0.2539 0.3908; 0.2637 0.7557 0.3816; 0.2607 0.2586 0.3127; 0.7377 0.7533 0.3045; 0.7397 0.2654 0.2350; 0.2512 0.7567 0.2323"}}, "run_times": ["a crystal's r²SCAN+rVV10 relaxation in VASP, with steps from PET-MAD (12 atoms): 430 s on 8 vCPUs (AMD EPYC).", "a search of the faces with the learned potential PET-MAD, 2 runs (48 atoms): 123 to 180 s each on 16 vCPUs (Intel Xeon).", "a film's r²SCAN+rVV10 relaxation in VASP, with steps from PET-MAD, 2 runs (48 atoms): 1,098 to 1,441 s each on 16 vCPUs (AMD EPYC, Intel Xeon).", "relaxations with the learned potential PET-MAD, 2 runs (48 atoms): 49 to 62 s each on 8 vCPUs (AMD EPYC).", "a film's single points in VASP, in r²SCAN+rVV10, r²SCAN, PBEsol and the LDA, with Bader's charges by critic2 (48 atoms): 779 s on 16 vCPUs (AMD EPYC).", "a film's one-shot HSE06 single point in VASP, after one in r²SCAN+rVV10 (48 atoms): 570 s on 16 vCPUs (AMD EPYC).", "a film's HSE06 single point in VASP, after one in r²SCAN+rVV10 (48 atoms): 3,970 s on 32 vCPUs (AMD EPYC).", "a crystal's single points in VASP, in r²SCAN+rVV10, r²SCAN, PBEsol and the LDA, with Bader's charges by critic2, 2 runs (12 atoms): 174 to 257 s each on 8 vCPUs (AMD EPYC).", "a crystal's one-shot HSE06 single point in VASP, after one in r²SCAN+rVV10, 3 runs (12 atoms): 95 to 135 s each on 8 vCPUs (AMD EPYC).", "a crystal's HSE06 single point in VASP, after one in r²SCAN+rVV10 (12 atoms): 544 s on 16 vCPUs (AMD EPYC).", "a crystal's HSE06 single point in VASP, after one in r²SCAN+rVV10, 2 runs (12 atoms): 583 to 599 s each on 32 vCPUs (AMD EPYC).", "a crystal's r²SCAN+rVV10 relaxation in VASP, with steps from PET-MAD (12 atoms): 473 s on 16 vCPUs (AMD EPYC).", "a crystal's single points in VASP, in r²SCAN+rVV10, r²SCAN, PBEsol and the LDA, with Bader's charges by critic2 (12 atoms): 176 s on 16 vCPUs (AMD EPYC)."]}